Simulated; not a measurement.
{"formula": "BaSrZn2", "space_group": "Pmc2_1", "property": "relaxed structure and formation energy", "method": {"name": "r²SCAN", "program": "dft", "known_error": "On alloys and other crystals with few anions or none in our tests, it missed measured formation enthalpies by 0.05 eV per atom and volumes by 1.5% on average. Its competing phases and elements may have used any of our builds. Put on one zero, their energies agreed within 0.13 meV per atom in nine of ten, but about one magnetic run in fifty ended in another state."}, "notes": ["The states at the Fermi level are averaged over about 0.1 eV.", "A label such as Zn1 counts that element's sites, in the structure's order."], "structure": {"cell": {"a": 4.678, "b": 6.188, "c": 9.235}, "sites": [["Ba", "2a", 0, 0.1607, 0], ["Sr", "2b", 0.5, 0.3428, 0.3555], ["Zn", "2a", 0, 0.3347, 0.6538], ["Zn", "2b", 0.5, 0.1833, 0.6945]], "relaxed_in": "r²SCAN", "before_relaxation": {"source": "a calculated one from the Alexandria database", "space_group": "Pmc2_1", "cell": {"a": 4.604, "b": 6.481, "c": 9.197}, "sites": [["Ba", "2a", 0, 0.1464, 0], ["Sr", "2b", 0.5, 0.3586, 0.3574], ["Zn", "2a", 0, 0.3476, 0.6494], ["Zn", "2b", 0.5, 0.171, 0.6978]]}}, "values": {"formation_energy_eV_per_atom": null, "cohesive_energy_eV_per_atom": 1.89, "band_gap_eV": 0.0, "states_at_fermi_level_per_eV_per_atom": 0.4, "unenhanced_sommerfeld_coefficient_mJ_per_K2_per_mol_of_atoms": 0.93, "density_g_per_cm3": 4.42, "volume_Å3_per_atom": 33.42, "magnetic_order": "antiferromagnetic", "kind_of_order_is_decided_in_this_method": true, "net_moment_μB_per_formula_unit": 0.0, "dimensions_of_bonding": 3, "is_polar": true, "nearest_neighbours_Å": {"Zn–Zn": 2.55, "Sr–Zn": 3.28, "Ba–Zn": 3.37}, "neighbours": {"Ba": "7 Zn at 3.37 to 3.67 Å and 6 Sr (2 at 4.09, 2 at 4.12 and 2 at 4.19 Å)", "Sr": "7 Zn at 3.28 to 3.61 Å and 6 Ba (2 at 4.09, 2 at 4.12 and 2 at 4.19 Å)", "Zn1": "2 Zn at 2.55 Å (133° apart), 3 Ba (1 at 3.37, 1 at 3.38 and 1 at 3.43 Å) and 4 Sr (2 at 3.60 and 2 at 3.61 Å)", "Zn2": "2 Zn at 2.55 Å (133° apart), 3 Sr (1 at 3.28, 1 at 3.29 and 1 at 3.58 Å) and 4 Ba (2 at 3.64 and 2 at 3.67 Å)"}, "energy_above_hull_meV_per_atom": null}, "notes_on_the_results": {"notes": ["A learned potential took the first steps in at least one of the crystal's relaxations, and DFT finished the one that gave this structure. No distortion of lower symmetry was looked for, except any that an order of spins or orbitals brings, so the crystal may be unstable against one.", "The energy above the hull has no value, since the competing phases weren't searched for spins that no one atom holds, which could lower them too. Nor were the elements, so the formation energy, which such spins could change by much of its size, has no value either. Another structure of this formula, one from Alexandria in space group R3m, lies 28 meV per atom below the crystal's state without spin.", "The spin density's absolute value adds up to 1.13 μB per formula unit, and the moments within atomic spheres, without their signs, to 0.10. Before it's relaxed, this state lies 11.6 meV per atom below the one without spin. DFT often gives a metal weak moments that the real one lacks, so this one's may not be real."]}, "run_times": {"relaxation_and_ground_state": ["The learned potential PET-MAD, first guess at the structure, which DFT may not use (8 atoms): 12 s on 4 vCPUs (AMD EPYC).", "r²SCAN single point, 6 runs (8 atoms): from 12 s (120 k-points, light settings) to 60 s (120 k-points, spin-polarised, light settings) on 4 vCPUs, summing to 3.4 min.", "r²SCAN relaxation (8 atoms, 144 k-points, 6 steps): 14 s on 16 vCPUs (Intel Xeon).", "r²SCAN relaxation, 2 runs (8 atoms, 48 k-points, spin-polarised, 4 steps): 69 to 89 s each on 4 vCPUs.", "r²SCAN single point, 27 runs: from 9 s (8 atoms, 64 k-points, light settings) to 7.4 min (8 atoms, 320 k-points, spin-polarised) on 4 vCPUs (Intel Xeon), summing to 39 min.", "r²SCAN relaxation (8 atoms, 140 k-points, spin-polarised, 5 steps): 3.0 min on 4 vCPUs (Intel Xeon).", "r²SCAN single point with band energies (8 atoms, 320 k-points, bands at 262 k-points, spin-polarised): 8.1 min on 4 vCPUs (Intel Xeon).", "Together these used 3.8 vCPU-hours."]}}